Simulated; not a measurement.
{"formula": "K2Zn3Cl8", "space_group": "C2/m", "property": "effective masses", "method": {"name": "r²SCAN+rVV10 without spin–orbit coupling or phonons, as the bare bands' conductivity masses, averaged over each edge's carriers at 300 K", "program": "The DFT code and BoltzTraP2 26.3.1", "known_error": "We have no test on bands as narrow as its holes', whose masses depend strongly on the functional, and whose real carriers often hop as small polarons, while in our tests the electrons' masses of 12 semiconductors were 8% off HSE06's."}, "notes": ["A carrier's mass is the harmonic mean over directions.", "The distance to the next band is the least at one k-point, among the states within 0.1 eV of the edge.", "Coordinates of k are in the reciprocal axes of the conventional cell.", "The remaining notes are on the crystal's structure and ground state.", "The gap of a halide in r²SCAN+rVV10 is typically 25 to 35% too narrow, by our tests."], "structure": {"cell": {"a": 14.797, "b": 8.75, "c": 5.922, "beta": 114.38}, "sites": [["K", "4i", 0.2706, 0, 0.6367], ["Zn", "2a", 0, 0, 0], ["Zn", "4h", 0, 0.313, 0.5], ["Cl", "4i", 0.1257, 0, 0.8884], ["Cl", "4i", 0.3961, 0, 0.2285], ["Cl", "8j", 0.0944, 0.2172, 0.3243]], "relaxed_in": "r²SCAN+rVV10", "starting_structure": "a calculated one from the Alexandria database"}, "values": {"electron_mass_mₑ": 0.48, "electron_masses_by_direction_mₑ": {"at 4° from a": 0.45, "along b": 0.47, "at 4° from the normal to the ab plane": 0.52}, "electron_density_of_states_mass_mₑ": 0.47, "effective_density_of_conduction_states_at_300_K_per_cm3": 8.1e+18, "conduction_bottom_at": "Γ", "distance_to_the_next_conduction_band_eV": 1.16, "hole_mass_mₑ": 10, "hole_masses_by_direction_mₑ": {"at 3° from c": 5.3, "along b": 19, "at 3° from the normal to the bc plane": 19}, "hole_density_of_states_mass_mₑ": 16, "effective_density_of_valence_states_at_300_K_per_cm3": 1.6e+21, "valence_top_at": "zone-boundary point k = (1, 0, −0.5)", "distance_to_the_next_valence_band_eV": 0.0}, "ground_state": {"method": "r²SCAN+rVV10", "program": "dft", "energy_above_hull_meV_per_atom": 46, "magnetic_order": "none"}, "run_times": {"this_property": ["r²SCAN+rVV10 single point with band energies, 6 runs (13 atoms, 24 k-points): from 8 s (bands at 29 k-points) to 21 s (bands at 320 k-points) on 16 vCPUs, summing to 89 s.", "BoltzTraP2, band interpolation and Boltzmann transport (13 atoms, 6 bands, 581 irreducible k-points): 15 s on 4 vCPUs (AMD EPYC).", "Together these used 25 vCPU-minutes."]}}